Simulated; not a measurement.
{"formula": "Y2Zn3Si", "space_group": "Pmc2_1", "property": "relaxed structure and formation energy", "method": {"name": "r²SCAN", "program": "dft", "known_error": "On alloys and other crystals with few anions or none in our tests, it missed measured formation enthalpies by 0.05 eV per atom and volumes by 1.5% on average. Its competing phases and elements may have used any of our builds. Put on one zero, their energies agreed within 0.13 meV per atom in nine of ten, but about one magnetic run in fifty ended in another state."}, "notes": ["A learned potential took the relaxation's first steps, and DFT finished it. No distortion of lower symmetry was looked for, except any that an order of spins or orbitals brings, so the crystal may be unstable against one.", "The hull is built from a list of measured and predicted phases of these elements, in the same method. Most of those were relaxed by a learned potential and then loosely by DFT, which in a few left the potential's cell as it was.", "In our tests the cohesive energies of 22 transition metals missed by 0.4 eV per atom on average, and a compound carries its elements' errors in proportion.", "The states at the Fermi level are averaged over about 0.1 eV.", "A label such as Y1 counts that element's sites, in the structure's order.", "The formation energy is relative to hcp Y (ferromagnetic in r²SCAN, unlike the real metal; the moments lower that metal by about 40 meV per Y atom), hcp Zn and diamond Si."], "values": {"formation_energy_eV_per_atom": -0.576, "energy_above_hull_meV_per_atom": 14, "cohesive_energy_eV_per_atom": 3.46, "band_gap_eV": 0.0, "states_at_fermi_level_per_eV_per_atom": 0.27, "unenhanced_sommerfeld_coefficient_mJ_per_K2_per_mol_of_atoms": 0.64, "density_g_per_cm3": 5.71, "volume_Å3_per_atom": 19.49, "magnetic_order": "none", "dimensions_of_bonding": 3, "is_polar": true, "nearest_neighbours_Å": {"Zn–Si": 2.48, "Zn–Zn": 2.5, "Y–Zn": 2.93}, "neighbours": {"Y1": "8 Zn at 2.97 to 3.24 Å, 4 Si (2 at 3.01 and 2 at 3.15 Å) and 2 Y at 3.65 Å", "Y2": "10 Zn at 2.93 to 3.25 Å, 2 Si at 2.98 and 3.19 Å and 2 Y at 3.65 Å", "Zn1": "2 Si at 2.53 Å, 2 Zn at 2.54 and 3.06 Å and 6 Y at 2.93 to 3.25 Å", "Zn2": "4 Zn (2 at 2.50, 1 at 2.54 and 1 at 3.06 Å) and 6 Y at 2.96 to 3.22 Å", "Zn3": "1 Si at 2.48 Å, 2 Zn at 2.50 Å and 6 Y at 3.01 to 3.15 Å", "Si": "3 Zn (1 at 2.48 and 2 at 2.53 Å) and 6 Y at 2.98 to 3.19 Å"}, "lowest_mixture_of_other_formulas": [{"formula": "YZn2", "space_group": "Imma", "share_of_atoms": 0.5, "formation_energy_eV_per_atom": -0.453, "structure_is_by_analogy": true}, {"formula": "YZnSi", "space_group": "P6_3/mmc", "share_of_atoms": 0.5, "formation_energy_eV_per_atom": -0.727, "structure_is_by_analogy": true}], "energy_above_that_mixture_meV_per_atom": 14}, "structure": {"cell": {"a": 4.305, "b": 7.457, "c": 7.287}, "sites": [["Y", "2a", 0, 0.0093, 0], ["Y", "2b", 0.5, 0.4905, 0.0009], ["Zn", "2a", 0, 0.335, 0.2949], ["Zn", "2a", 0, 0.3331, 0.7146], ["Zn", "2b", 0.5, 0.1671, 0.7537], ["Si", "2b", 0.5, 0.1656, 0.2397]], "relaxed_in": "r²SCAN", "before_relaxation": {"source": "a calculated one, made by putting other elements into a structure from the Materials Project or the Crystallography Open Database and relaxing it with the learned potential PET-OMat", "space_group": "Pmc2_1", "cell": {"a": 4.348, "b": 7.53, "c": 7.266}, "sites": [["Y", "2a", 0, 0.0098, 0], ["Y", "2b", 0.5, 0.4893, 0.0015], ["Zn", "2a", 0, 0.3334, 0.2918], ["Zn", "2a", 0, 0.3346, 0.7174], ["Zn", "2b", 0.5, 0.1677, 0.7491], ["Si", "2b", 0.5, 0.1648, 0.243]]}}, "notes_on_the_results": {"notes": ["Another structure of this formula, one from Alexandria in space group Pmm2, lies 14 meV per atom above the crystal.", "No lower state came from starting with parallel spins.", "Its electrons could fill whole bands, but these overlap the next by at least 1.18 eV."]}, "run_times": {"relaxation_and_ground_state": ["The learned potential PET-MAD, first guess at the structure, which DFT may not use (12 atoms): 16 s on 4 vCPUs (AMD EPYC).", "r²SCAN single point, 4 runs (12 atoms): from 16 s (144 k-points, light settings) to 39 s (144 k-points, spin-polarised, light settings) on 4 vCPUs (AMD EPYC), summing to 1.9 min.", "r²SCAN single point (12 atoms, 400 k-points): 10 s on 16 vCPUs (AMD EPYC).", "r²SCAN relaxation, 2 runs (12 atoms): 18 s (160 k-points, 7 steps) and 26 s (400 k-points, 4 steps) on 16 vCPUs (AMD EPYC).", "r²SCAN single point with band energies (12 atoms, 192 k-points, bands at 190 k-points): 14 s on 16 vCPUs (AMD EPYC).", "Together these used 27 vCPU-minutes."]}}